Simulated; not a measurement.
{"formula": "K3LaP2S8", "space_group": "P2_1/c", "property": "relaxed structure and formation energy", "method": {"name": "r²SCAN+rVV10", "program": "dft"}, "notes": ["A learned potential took the relaxation's first steps, and DFT finished it. No distortion of lower symmetry was looked for, except any that an order of spins or orbitals brings, so the crystal may be unstable against one.", "The hull is built from a list of measured and predicted phases of these elements, in the same method. Most of those were relaxed by a learned potential and then loosely by DFT, which in a few left the potential's cell as it was.", "A label such as K1 counts that element's sites, in the structure's order.", "Our list of phases has no other structure of this formula, so none was compared.", "The gap in r²SCAN+rVV10 is typically 20 to 30% too narrow, by our tests."], "values": {"formation_energy_eV_per_atom": -1.285, "energy_above_hull_meV_per_atom": 0, "cohesive_energy_eV_per_atom": 4.05, "band_gap_eV": 2.71, "gap_is_direct": true, "least_direct_gap_eV": 2.71, "density_g_per_cm3": 2.62, "volume_Å3_per_atom": 25.97, "magnetic_order": "none", "dimensions_of_bonding": 3, "is_polar": false, "nearest_neighbours_Å": {"P–S": 2.0, "La–S": 2.9, "K–S": 3.11}, "neighbours": {"K1": "8 S at 3.24 to 3.79 Å [2 more S at 4.25 to 4.27 Å]", "K2": "9 S at 3.11 to 3.75 Å", "K3": "9 S at 3.20 to 3.86 Å [1 more S at 4.31 Å]", "La": "9 S at 2.90 to 3.29 Å and 1 P at 3.34 Å [1 more P at 3.62 Å]", "P1": "4 S at 2.01 to 2.08 Å", "P2": "4 S at 2.00 to 2.07 Å and 1 La at 3.34 Å", "S1 and S7": "1 P at 2.07 to 2.08 Å, 2 La at 3.01 to 3.29 Å and 3 K at 3.23 to 3.75 Å", "S2": "1 P at 2.01 Å and 4 K at 3.13 to 3.24 Å", "S3, S4 and S5": "1 P at 2.04 to 2.05 Å, 1 La at 2.90 to 3.00 Å and 3 K at 3.20 to 3.66 Å", "S6": "1 P at 2.00 Å and 5 K (3 at 3.11 to 3.36 and 2 at 3.79 to 3.86 Å)", "S8": "1 P at 2.06 Å, 2 La at 3.02 and 3.12 Å and 2 K at 3.31 and 3.49 Å"}, "shortest_distances_of_other_pairs_Å": {"K–P": 3.54}, "lowest_mixture_of_other_formulas": [{"formula": "K2LaP2S7", "space_group": "P2_1/c", "share_of_atoms": 0.514, "formation_energy_eV_per_atom": -1.255, "structure_is_from": "the Materials Project"}, {"formula": "K9LaP4S16", "space_group": "C2/c", "share_of_atoms": 0.429, "formation_energy_eV_per_atom": -1.245, "structure_is_by_analogy": true}, {"formula": "LaS2", "space_group": "Pnma", "share_of_atoms": 0.043, "formation_energy_eV_per_atom": -2.184, "structure_is_from": "the Materials Project"}, {"formula": "S", "share_of_atoms": 0.014}], "energy_above_that_mixture_meV_per_atom": -13}, "measured": ["Measured at 168 K: a = 9.141 Å, b = 17.056 Å, c = 9.470 Å and β = 90.29° (Evenson and Dorhout, Inorganic Chemistry, 2001; COD 4319723). The relaxed volume is 1.5% smaller. In the measured cell, the relaxed fractional coordinates put every atom within 0.06 Å of its measured place.", "Measured: volume 26.36 Å³/atom (168 K, diffraction)."], "structure": {"cell": {"a": 9.12, "b": 16.948, "c": 9.411, "beta": 90.95}, "sites": [["K", "4e", 0.1183, 0.211, 0.3716], ["K", "4e", 0.2288, 0.0262, 0.9833], ["K", "4e", 0.3819, 0.7033, 0.6252], ["La", "4e", 0.2739, 0.5143, 0.0309], ["P", "4e", 0.0225, 0.6008, 0.7739], ["P", "4e", 0.4893, 0.105, 0.2502], ["S", "4e", 0.0376, 0.0197, 0.313], ["S", "4e", 0.0645, 0.6282, 0.5712], ["S", "4e", 0.1615, 0.6601, 0.9089], ["S", "4e", 0.189, 0.1309, 0.6808], ["S", "4e", 0.2931, 0.6223, 0.283], ["S", "4e", 0.3655, 0.1749, 0.126], ["S", "4e", 0.4523, 0.5153, 0.7431], ["S", "4e", 0.4578, 0.1288, 0.4625]], "relaxed_in": "r²SCAN+rVV10", "before_relaxation": {"source": "a measured one from the Crystallography Open Database", "space_group": "P2_1/c", "cell": {"a": 9.141, "b": 17.056, "c": 9.47, "beta": 90.29}, "sites": [["K", "4e", 0.1157, 0.2119, 0.3701], ["K", "4e", 0.2298, 0.0272, 0.9853], ["K", "4e", 0.3806, 0.7039, 0.6239], ["La", "4e", 0.2731, 0.5137, 0.0303], ["P", "4e", 0.0231, 0.6002, 0.7761], ["P", "4e", 0.4916, 0.104, 0.2528], ["S", "4e", 0.0371, 0.0195, 0.315], ["S", "4e", 0.0651, 0.627, 0.5745], ["S", "4e", 0.1621, 0.6587, 0.9081], ["S", "4e", 0.1871, 0.1311, 0.6774], ["S", "4e", 0.291, 0.6201, 0.2811], ["S", "4e", 0.3696, 0.1742, 0.1301], ["S", "4e", 0.4522, 0.515, 0.7454], ["S", "4e", 0.4601, 0.1276, 0.4631]]}}, "notes_on_the_results": {"notes": ["Through its 9 S, La shares faces with 1 La and 1 P, and edges with 1 La and 3 P. Through its 4 S, P1 shares edges with 2 La. Through its 4 S, P2 shares a face with 1 La, and an edge with 1 La. That count leaves out K.", "The formation energy is relative to bcc K, double hcp La, black P (measured enthalpies usually start from red P or else from white P, which lies higher) and orthorhombic S₈.", "The relaxed crystal is itself among the listed phases, one from the Materials Project, and the Materials Project or the COD lists a sample in its space group.", "No moments survive from a start with parallel spins.", "The band gap is direct, at the zone-boundary point k = (0.5, 0, −0.5). Here k is in the reciprocal axes of the conventional cell."], "on_the_method": {"known_error": "On compounds with a large volume per atom in our tests, it missed measured formation enthalpies by 0.06 eV per atom and volumes by 1.7% on average. Its competing phases and elements may have used any of our builds. Put on one zero, their energies agreed within 0.13 meV per atom in nine of ten, but about one magnetic run in fifty ended in another state."}}, "run_times": {"relaxation_and_ground_state": ["The learned potential PET-MAD, first guess at the structure, which DFT may not use (56 atoms): 16 s on 4 vCPUs (Intel Xeon).", "r²SCAN+rVV10 single point, 2 runs (56 atoms): 25 s (8 k-points, spin-polarised) and 27 s (36 k-points) on 16 vCPUs (AMD EPYC).", "r²SCAN+rVV10 relaxation (56 atoms, 8 k-points, 7 steps): 35 s on 16 vCPUs (AMD EPYC).", "r²SCAN+rVV10 single point with band energies, 4 runs (56 atoms, 8 k-points): from 22 s (bands at 15 k-points) to 55 s (bands at 35 k-points) on 16 vCPUs (AMD EPYC), summing to 2.5 min.", "Together these used 65 vCPU-minutes."]}}